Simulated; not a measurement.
{"series": "Guests put into the same voids of amorphous TaN, in which only the guest changes", "guest": "Pt", "host": "amorphous TaN", "what": "One extra Pt atom, put in turn into each cell's roomiest void and the roomiest that lies 4.5 Å or more from that, and the lowest way that was found out of the place in which it comes to rest. That can be the site of a host atom, which it has pushed away. These are single hops, often uphill or with neighbours moving too, and not a path across the film.", "method": "Plane-wave PAW DFT in our DFT code, in neutral cells at the host's own lattice, with a Gaussian smearing of 0.1 eV and no vibrational terms. r²SCAN relaxed the atoms to about 0.025 eV/Å, and ran climbing-image elastic bands to 0.06, at the one k-point (¼, ¼, ¼) and without the program's default test that a top has only one unstable direction. Its energies are single points with a search for lower electronic states, on a shifted 2×2×2 mesh, with a smooth cutoff centred on 570 eV, and are extrapolated to no smearing. PBEsol and RPBE have the same structures, scaled to the host's volume in that functional, with no relaxation or search of their own, so a very low barrier can come out negative. They start from r²SCAN's state, or for a foreign guest from V to Ni afresh, with a moment on it.", "search": "The learned potential PET-MAD-S 1.6 let the guest fall, up to six times, to any lower state that it found within 2 Å or behind a barrier under 0.3 eV. It then pulled it in up to 16 directions until it rested in a well 2 Å or more away, and relaxed up to six of those paths. r²SCAN ran up to four of the lowest. From r²SCAN's start, another learned potential then made bands to up to 32 points around the guest, and r²SCAN ran up to three of the lowest. Where r²SCAN met a lower start, both searches proposed again from there, for up to six rounds in all. r²SCAN's lowest band from the last start that moves the guest 1.8 Å or more is given, with any that ends in a well preferred. In 3 of the voids a like guest's result pointed to a much lower path or site, so its path, or its whole structure with this guest in its place, was tried too, with more rounds from any lower start. ", "definitions": "The solution energy is the cell's with the guest, less the host's and that of an atom of the guest's element. Where the host relaxed to a lower state once the guest was taken out, that state is the reference (host_settled_by_eV). The barrier is the path's top over its start, and the top over the element is the sum of those two. Any settling of the glass along the path counts in its top and end. Where the guest's resting place includes the chief moves of a still lower state, which the same cell reached once a guest was taken out in another run, that one is the reference (host_settled_in_another_run_by_eV). An element's reference is its crystal, relaxed in each functional: face-centred cubic Pt. A rate is (kT/h) exp(−barrier/kT), with that prefactor assumed, for a guest that is already at the start. It ignores the hop back, and so is no rate of diffusion. Neighbours lie within 0.45 Å of the sum of the two covalent radii. Charges and volumes are Bader's, and are null where the program warned of unstable basins at or beside the guest, and for Be, whose charges proved erratic. Moments are Hirshfeld's, and in a host that is otherwise no magnet a small one on the cell alone may be an artefact. atoms_near lists those within 3.6 Å of the guest, by their x, y and z from it in Å. band is at the one k-point, and gives each image's distance of the guest from its start in Å, and its energy in eV. Of the other bands, an unfinished one was usually stopped as too high, so its top is no saddle, and one to no well ends under 0.05 eV below its top. band's_warnings are the program's own codes. estimated_change_at_a_relaxed_volume_eV comes from the pressures and the bulk modulus, and isn't included in any value.", "lab_check": "This missed its check. It rests on three loose measurements of Cu's activation energy, with a mark of 25% on average. The last probably includes the energy of solution, and our mean top over the element is 58% under it. We found no value that we could use for amorphous Ta–N, Ta–Si–N, Ti–Si–N, W–N or a carbide. In 32 scored cases in metallic glasses the same barrier was on average 53% off, and too low in all. So these single hops' barriers and rates shouldn't be taken for those of long-range diffusion. No solution energy was checked.", "known_errors": "Sites differ, so in nitrides and carbides a case's mean solution energy has a standard error of about 0.24 eV (34% of its typical size), and its mean barrier one of 0.23 eV (18%). In other hosts those are 0.16 eV (26%) and 0.18 eV (16%). A missed path leaves a barrier too high, and a missed site leaves a solution energy too high and usually its barrier too low. A settling of the glass that no run exposed counts as binding, and leaves a solution energy too low. The later rounds of the search lowered the first round's top by over 0.1 eV in 161 of 791 voids. In 5% of hops the motion across the top is chiefly the host's, so the barrier of the guest's own step may differ. In 15 cases, a search twice as hard from another seed moved 90 solution energies by a mean of 0.24 eV (31% of their mean size): 22 down and 14 up by over 0.1 eV, and at worst by 2.0. It moved 88 barriers by a mean of 0.29 eV (22% of their mean size): 22 down and 24 up by over 0.1 eV, and at worst by 2.5. It moved those 15 cases' mean barriers by a mean of 0.16 eV (12% of their mean size). Going from the one k-point to the mesh moved 1309 barriers of voids and vacancies by a mean of 0.05 eV (5% of their mean size), and a 3×3×3 mesh then moved 16 voids' barriers by a mean of 0.02 eV (1% of their mean size). VASP's r²SCAN, on the same structures, differed from 23 barriers by a mean of 0.005 eV (0.5% of their mean size). The test of a top's order left 13 voids' barriers unchanged, 12 of them in metallic glasses. Three more, in trial cells of nitrides, gave no comparison, as the repeat found a lower start. No larger cell was tried.", "the_host": {"cells": "3 periodic cells with no surface, chosen from four or five for a low energy and no strong Bragg peak, though so small a cell can be partly ordered or demixed. Learned potentials quenched them from the melt (NEP89, under 1 GPa, at about 600 K/ps; PET-MAD-S 1.6 at about 300 K/ps), with springs to keep hot anions from pairing. The learned PET-MAD-S 1.6 annealed each briefly and kept whichever of 430 or more local disturbances, swaps of unlike atoms among them, lowered it, and r²SCAN relaxed it to about zero stress. Such a glass can still settle further, and a deposited film can be more porous, less pure or crystalline.", "atoms_in_a_cell": {"N": 56, "Ta": 56}, "in_r²SCAN_without_spin": {"density_g_cm3": 13.41, "one_cell's_rough_bulk_modulus_GPa": 250, "states_at_the_Fermi_level_per_eV_and_atom": 0.26, "mean_Bader_charges_e": {"N": -1.7, "Ta": 1.7}}}, "over_the_voids": {"solution_energy_eV": {"count": 6, "mean": {"PBEsol": 0.01, "RPBE": 0.24}, "r²SCAN's_range": [-1.26], "r²SCAN's_standard_error": 0.44, "methods'_agreement_beyond_0.05_eV": {"on_each_member's_sign": {"agree": 6, "disagree": 0}, "on_each_pair's_order": {"agree": 14, "disagree": 0, "too_close_to_tell": 1}}}, "barrier_eV": {"count": 6, "mean": {"r²SCAN": 2.2, "PBEsol": 2.28, "RPBE": 2.04}, "r²SCAN's_standard_error": 0.46, "methods'_agreement_beyond_0.05_eV": {"on_each_member's_sign": {"agree": 6, "disagree": 0}, "on_each_pair's_order": {"agree": 14, "disagree": 0, "too_close_to_tell": 1}}}, "top_over_the_element_eV": {"count": 6, "mean": {"r²SCAN": 2.35, "PBEsol": 2.29, "RPBE": 2.28}, "r²SCAN's_standard_error": 0.12, "methods'_agreement_beyond_0.05_eV": {"on_each_member's_sign": {"agree": 6, "disagree": 0}, "on_each_pair's_order": {"agree": 10, "disagree": 2, "too_close_to_tell": 3}}}}, "voids": [{"cell": 1, "solution_energy_eV": {"r²SCAN": -0.3, "PBEsol": -0.64, "RPBE": -0.34}, "barrier_eV": {"r²SCAN": 2.66, "PBEsol": 3.19, "RPBE": 2.53}, "top_over_the_element_eV": {"r²SCAN": 2.36, "PBEsol": 2.55, "RPBE": 2.19}, "end_over_start_eV": {"r²SCAN": 2.35, "PBEsol": 2.81, "RPBE": 2.24}, "log10_of_the_hop's_rate_per_s": {"100 °C": {"r²SCAN": -23.0, "PBEsol": -30.2, "RPBE": -21.3, "spread": 8.9}, "400 °C": {"r²SCAN": -6.8, "PBEsol": -10.7, "RPBE": -5.8, "spread": 4.9}}, "in_r²SCAN": {"start's_distance_from_the_void_Å": 0.4, "at_the_start": {"neighbours": {"Ta": {"count": 9, "shortest_Å": 2.59, "mean_Å": 2.95}}, "charge_e": -1.27, "volume_Å³": 22.3, "moment_μB": 0.0}, "host_atoms_displaced_over_1_Å_at_the_start": {"N": 1}, "rise_in_the_cell's_pressure_on_insertion_GPa": 0.91, "estimated_change_at_a_relaxed_volume_eV": {"solution_energy": -0.01, "barrier": -0.44}, "at_the_top": {"neighbours": {"N": {"count": 1, "shortest_Å": 2.15, "mean_Å": 2.15}, "Ta": {"count": 9, "shortest_Å": 2.41, "mean_Å": 2.98}}, "charge_e": -1.35, "volume_Å³": 23.9, "moment_μB": 0.0, "atoms_near": "N 0.72 -2.00 -0.34; Ta -0.30 1.60 1.78; Ta -2.08 -0.95 -0.87; Ta 2.02 -0.13 -1.54; Ta 2.19 -1.58 1.15; Ta -1.85 2.09 -1.02; N 2.45 1.91 -0.77; N 0.88 -1.24 -2.84; Ta 0.87 2.57 -1.81; Ta -3.06 0.59 1.37; Ta -0.40 -3.31 0.69; N 1.27 1.31 2.88; Ta -0.63 0.44 -3.38; N -2.10 2.58 1.07"}, "moving_most_across_the_top": "the guest", "at_the_end": {"neighbours": {"N": {"count": 1, "shortest_Å": 2.17, "mean_Å": 2.17}, "Ta": {"count": 8, "shortest_Å": 2.41, "mean_Å": 2.82}}, "charge_e": -1.49, "volume_Å³": 22.0, "moment_μB": 0.0}, "jump_Å": 2.8, "neighbours_left_behind": 5, "other_atoms_that_moved_over_1_Å": ["N 2.9", "N 1.3"], "band": [[0.0, 0.0], [0.2, 0.39], [0.2, 0.41], [0.2, 2.07], [0.2, 1.58], [0.2, 1.36], [0.6, 1.74], [1.6, 1.68], [1.8, 2.28], [2.4, 2.75], [2.8, 2.45]], "other_bands'_tops_eV": ["3.36", "3.40", "3.61 (unfinished)", "4.12 (unfinished)"], "moved_with_spin": false, "rise_in_the_cell's_pressure_from_start_to_top_GPa": 4.27}}, {"cell": 1, "solution_energy_eV": {"r²SCAN": -1.26, "PBEsol": -1.27}, "barrier_eV": {"r²SCAN": 3.34, "PBEsol": 3.4, "RPBE": 3.02}, "top_over_the_element_eV": {"r²SCAN": 2.08, "PBEsol": 2.13, "RPBE": 1.97}, "end_over_start_eV": {"r²SCAN": 2.87, "PBEsol": 2.79, "RPBE": 2.56}, "log10_of_the_hop's_rate_per_s": {"100 °C": {"r²SCAN": -32.2, "PBEsol": -33.1, "RPBE": -27.9, "spread": 5.2}, "400 °C": {"r²SCAN": -11.8, "PBEsol": -12.3, "RPBE": -9.5, "spread": 2.8}}, "host_settled_in_another_run_by_eV": {"r²SCAN": 0.23}, "in_r²SCAN": {"start's_distance_from_the_void_Å": 0.6, "at_the_start": {"neighbours": {"N": {"count": 1, "shortest_Å": 2.29, "mean_Å": 2.29}, "Ta": {"count": 10, "shortest_Å": 2.67, "mean_Å": 3.09}}, "charge_e": -1.17, "volume_Å³": 23.1, "moment_μB": 0.0}, "host_atoms_displaced_over_1_Å_at_the_start": {"N": 4}, "rise_in_the_cell's_pressure_on_insertion_GPa": 0.84, "estimated_change_at_a_relaxed_volume_eV": {"solution_energy": -0.02, "barrier": -0.18}, "at_the_top": {"neighbours": {"N": {"count": 2, "shortest_Å": 2.37, "mean_Å": 2.38}, "Ta": {"count": 6, "shortest_Å": 2.58, "mean_Å": 2.82}}, "charge_e": -0.9, "volume_Å³": 23.8, "moment_μB": 0.0}, "moving_most_across_the_top": "N, 3.6 Å from the guest", "at_the_end": {"neighbours": {"N": {"count": 2, "shortest_Å": 2.38, "mean_Å": 2.42}, "Ta": {"count": 6, "shortest_Å": 2.57, "mean_Å": 2.77}}, "charge_e": -0.84, "volume_Å³": 21.9, "moment_μB": 0.0}, "jump_Å": 2.17, "neighbours_left_behind": 6, "other_atoms_that_moved_over_1_Å": ["N 1.9", "N 1.3", "N 1.3", "Ta 1.3", "N 1.1"], "band": [[0.0, 0.0], [0.1, 0.24], [0.2, 0.61], [0.2, 0.98], [0.2, 1.54], [0.2, 2.08], [0.2, 1.99], [0.8, 2.51], [1.6, 3.05], [2.0, 3.33], [2.2, 2.88]], "other_bands'_tops_eV": ["3.41", "4.65 (unfinished)", "5.13 (unfinished)", "5.87 (unfinished)"], "moved_with_spin": false, "rise_in_the_cell's_pressure_from_start_to_top_GPa": 2.35}}, {"cell": 2, "took_the_site_of_a_host_atom": "N", "solution_energy_eV": {"r²SCAN": -0.81, "PBEsol": -0.78, "RPBE": -0.67}, "barrier_eV": {"PBEsol": 3.43, "RPBE": 3.29}, "top_over_the_element_eV": {"PBEsol": 2.65, "RPBE": 2.62}, "end_over_start_eV": {"PBEsol": 2.04, "RPBE": 2.14}, "log10_of_the_hop's_rate_per_s": {"100 °C": {"r²SCAN": -34.2, "PBEsol": -33.4, "RPBE": -31.6, "spread": 2.6}, "400 °C": {"r²SCAN": -13.0, "PBEsol": -12.5, "RPBE": -11.5, "spread": 1.5}}, "host_settled_in_another_run_by_eV": {"r²SCAN": 0.36}, "in_r²SCAN": {"start's_distance_from_the_void_Å": 3.5, "at_the_start": {"neighbours": {"Ta": {"count": 7, "shortest_Å": 2.5, "mean_Å": 2.69}}, "charge_e": -1.49, "volume_Å³": 22.5, "moment_μB": 0.0}, "host_atoms_displaced_over_1_Å_at_the_start": {"N": 2}, "rise_in_the_cell's_pressure_on_insertion_GPa": 2.88, "estimated_change_at_a_relaxed_volume_eV": {"solution_energy": -0.13, "barrier": -0.07}, "at_the_top": {"neighbours": {"N": {"count": 1, "shortest_Å": 2.4, "mean_Å": 2.4}, "Ta": {"count": 6, "shortest_Å": 2.5, "mean_Å": 2.78}}, "charge_e": -0.87, "volume_Å³": 21.2, "moment_μB": 0.0, "atoms_near": "N 0.43 2.28 0.59; Ta 0.21 -1.69 -1.83; Ta 2.05 0.85 1.18; N -0.42 -2.55 -0.06; Ta -1.57 2.06 -0.21; Ta 1.26 -2.11 1.13; N -0.88 1.75 -2.06; N 0.60 0.69 2.72; N -2.89 0.63 0.18; N 0.90 -0.11 -2.85; Ta 1.17 1.76 -2.17; Ta -1.52 -2.41 1.72; N -2.29 -0.58 2.47; N -1.69 -1.51 -2.61; N 2.61 -0.87 2.24"}, "moving_most_across_the_top": "the guest", "at_the_end": {"neighbours": {"N": {"count": 2, "shortest_Å": 2.32, "mean_Å": 2.38}, "Ta": {"count": 8, "shortest_Å": 2.56, "mean_Å": 2.97}}, "charge_e": -0.8, "volume_Å³": 20.1, "moment_μB": 0.0}, "jump_Å": 3.19, "neighbours_left_behind": 3, "other_atoms_that_moved_over_1_Å": [], "band": [[0.0, 0.0], [0.1, 0.32], [0.2, 0.38], [0.7, 1.94], [1.4, 3.29], [2.1, 3.36], [2.5, 3.52], [3.0, 2.93], [3.2, 2.73], [3.2, 2.65], [3.2, 2.31]], "other_bands'_tops_eV": ["3.89 (unfinished)", "4.01 (unfinished)", "4.02 (unfinished)", "4.02 (unfinished)", "7.00 (unfinished)"], "moved_with_spin": false, "rise_in_the_cell's_pressure_from_start_to_top_GPa": 0.68}}, {"cell": 2, "barrier_eV": {"PBEsol": 0.74, "RPBE": 0.82}, "end_over_start_eV": {"PBEsol": 0.5, "RPBE": 0.34}, "log10_of_the_hop's_rate_per_s": {"100 °C": {"r²SCAN": -0.2, "PBEsol": 2.9, "RPBE": 1.8, "spread": 3.1}, "400 °C": {"r²SCAN": 5.9, "PBEsol": 7.6, "RPBE": 7.0, "spread": 1.7}}, "in_r²SCAN": {"start's_distance_from_the_void_Å": 0.6, "at_the_start": {"neighbours": {"N": {"count": 2, "shortest_Å": 2.3, "mean_Å": 2.4}, "Ta": {"count": 8, "shortest_Å": 2.57, "mean_Å": 2.92}}, "charge_e": -0.73, "volume_Å³": 19.5, "moment_μB": 0.0}, "host_atoms_displaced_over_1_Å_at_the_start": {}, "rise_in_the_cell's_pressure_on_insertion_GPa": 0.91, "estimated_change_at_a_relaxed_volume_eV": {"solution_energy": -0.02, "barrier": -0.05}, "at_the_top": {"neighbours": {"N": {"count": 3, "shortest_Å": 2.08, "mean_Å": 2.12}, "Ta": {"count": 6, "shortest_Å": 2.56, "mean_Å": 2.82}}, "charge_e": -0.32, "volume_Å³": 18.4, "moment_μB": 0.0}, "moving_most_across_the_top": "the guest", "at_the_end": {"neighbours": {"N": {"count": 3, "shortest_Å": 2.06, "mean_Å": 2.25}, "Ta": {"count": 8, "shortest_Å": 2.58, "mean_Å": 2.95}}, "charge_e": -0.59, "volume_Å³": 19.0, "moment_μB": 0.0}, "jump_Å": 3.34, "neighbours_left_behind": 6, "other_atoms_that_moved_over_1_Å": [], "band": [[0.0, 0.0], [0.4, 0.06], [0.7, 0.06], [0.9, 0.19], [1.4, 0.41], [1.6, 0.41], [1.8, 0.75], [2.3, 0.89], [2.7, 1.02], [3.1, 0.73], [3.3, 0.53]], "other_bands'_tops_eV": ["1.02", "1.35 (unfinished)", "1.46 (unfinished)"], "proposed_paths_that_gave_no_band": 1, "moved_with_spin": false, "rise_in_the_cell's_pressure_from_start_to_top_GPa": 1.02}}, {"cell": 3, "solution_energy_eV": {"r²SCAN": 0.94, "PBEsol": 0.99, "RPBE": 1.09}, "barrier_eV": {"r²SCAN": 1.71, "PBEsol": 1.58, "RPBE": 1.56}, "top_over_the_element_eV": {"r²SCAN": 2.65, "PBEsol": 2.56, "RPBE": 2.65}, "end_over_start_eV": {"r²SCAN": 0.78, "PBEsol": 1.42, "RPBE": 0.65}, "log10_of_the_hop's_rate_per_s": {"100 °C": {"r²SCAN": -10.2, "PBEsol": -8.4, "RPBE": -8.1, "spread": 2.1}, "400 °C": {"r²SCAN": 0.4, "PBEsol": 1.4, "RPBE": 1.5, "spread": 1.1}}, "in_r²SCAN": {"start's_distance_from_the_void_Å": 1.5, "at_the_start": {"neighbours": {"N": {"count": 1, "shortest_Å": 2.2, "mean_Å": 2.2}, "Ta": {"count": 5, "shortest_Å": 2.5, "mean_Å": 2.7}}, "charge_e": -0.87, "volume_Å³": 22.2, "moment_μB": 0.0}, "host_atoms_displaced_over_1_Å_at_the_start": {"N": 1}, "rise_in_the_cell's_pressure_on_insertion_GPa": 2.51, "estimated_change_at_a_relaxed_volume_eV": {"solution_energy": -0.11, "barrier": 0.0}, "at_the_top": {"neighbours": {"N": {"count": 2, "shortest_Å": 1.97, "mean_Å": 2.0}, "Ta": {"count": 9, "shortest_Å": 2.67, "mean_Å": 2.96}}, "charge_e": -0.5, "volume_Å³": 19.8, "moment_μB": 0.0, "atoms_near": "N 1.16 -1.19 -1.06; N -0.39 1.10 1.66; Ta 1.54 -1.90 1.06; Ta 0.86 0.47 -2.66; Ta 0.20 2.79 0.47; Ta -2.37 1.16 1.04; Ta 2.70 0.92 -0.29; Ta 1.57 0.73 2.41; N 0.55 2.55 -1.57; N -2.94 0.37 -0.77; Ta -0.03 -2.62 -1.81; Ta -2.14 -0.71 -2.28; Ta -1.03 -0.93 2.92; N -1.22 1.07 -3.00; N 0.10 -3.37 0.54; N 3.30 -1.07 0.28; N -2.79 -0.51 2.04; N -2.04 -2.60 -1.20; N -2.06 2.85 -0.04"}, "moving_most_across_the_top": "N, 3.0 Å from the guest", "at_the_end": {"neighbours": {"N": {"count": 2, "shortest_Å": 2.17, "mean_Å": 2.34}, "Ta": {"count": 6, "shortest_Å": 2.46, "mean_Å": 2.74}}, "charge_e": -0.99, "volume_Å³": 21.1, "moment_μB": 0.0}, "jump_Å": 2.67, "neighbours_left_behind": 3, "other_atoms_that_moved_over_1_Å": ["N 2.2", "N 1.3", "Ta 1.1"], "band": [[0.0, 0.0], [0.6, 0.96], [1.3, 1.45], [1.3, 1.42], [1.4, 0.99], [1.4, 1.05], [1.6], [1.7, 0.9], [1.44], [2.5, 1.28], [2.7, 0.95]], "band's_warnings": ["neb_end_point"], "other_bands'_tops_eV": ["2.53 (unfinished)", "2.56 (unfinished)", "2.70 (unfinished)"], "proposed_paths_that_gave_no_band": 1, "moved_with_spin": false, "rise_in_the_cell's_pressure_from_start_to_top_GPa": -0.03}}, {"cell": 3, "doubts": ["Some of these results are doubtful; see the notes after them."], "barrier_eV": {"PBEsol": 1.33, "RPBE": 1.04}, "end_over_start_eV": {"PBEsol": 1.13, "RPBE": 0.34}, "log10_of_the_hop's_rate_per_s": {"100 °C": {"r²SCAN": -1.3, "PBEsol": -5.0, "RPBE": -1.2, "spread": 3.8}, "400 °C": {"r²SCAN": 5.3, "PBEsol": 3.2, "RPBE": 5.3, "spread": 2.1}}, "host_settled_in_another_run_by_eV": {"r²SCAN": 0.38}, "in_r²SCAN": {"start's_distance_from_the_void_Å": 0.7, "at_the_start": {"neighbours": {"N": {"count": 2, "shortest_Å": 2.1, "mean_Å": 2.13}, "Ta": {"count": 8, "shortest_Å": 2.66, "mean_Å": 2.92}}, "charge_e": -0.82, "volume_Å³": 20.0, "moment_μB": 0.0}, "host_atoms_displaced_over_1_Å_at_the_start": {"N": 4, "Ta": 1}, "rise_in_the_cell's_pressure_on_insertion_GPa": 1.65, "estimated_change_at_a_relaxed_volume_eV": {"solution_energy": -0.07, "barrier": -0.13}, "at_the_top": {"neighbours": {"N": {"count": 1, "shortest_Å": 2.2, "mean_Å": 2.2}, "Ta": {"count": 8, "shortest_Å": 2.48, "mean_Å": 2.99}}, "charge_e": -1.08, "volume_Å³": 22.7, "moment_μB": 0.0}, "moving_most_across_the_top": "N, 6.9 Å from the guest", "at_the_end": {"neighbours": {"Ta": {"count": 7, "shortest_Å": 2.54, "mean_Å": 2.9}}, "charge_e": -1.23, "volume_Å³": 24.1, "moment_μB": 0.0}, "jump_Å": 2.17, "neighbours_left_behind": 6, "other_atoms_that_moved_over_1_Å": ["Ta 1.7", "N 1.1", "N 1.1"], "band": [[0.0, 0.0], [0.1, 0.21], [0.9, 0.94], [1.0, 1.12], [1.1, 0.64], [0.92], [2.2, 0.74]], "band's_warnings": ["neb_end_point"], "other_bands'_tops_eV": ["1.28", "1.28", "1.28", "1.28", "1.28", "2.00"], "moved_with_spin": false, "rise_in_the_cell's_pressure_from_start_to_top_GPa": 1.45}, "notes_on_the_results": {"doubts": ["The motion across the top is chiefly that of other atoms, so the barrier of the hopping atom's own step may differ."]}}], "run_times": ["a search for paths on the learned potential PET-MAD-S 1.6 (113 atoms): 7,115 s on 16 vCPUs (AMD EPYC).", "r²SCAN relaxations and elastic bands in our DFT code, for a guest in a void, 16 runs (113 atoms): 24 to 139 s each on one H200.", "searches for saddles and their ends with a learned potential, and not DFT, 10 runs (113 atoms): 12 to 161 s each on one shared H100.", "r²SCAN relaxations and elastic bands in our DFT code, for a guest in a void, 10 runs (113 atoms): 36 to 122 s each on one H100.", "searches for lower electronic states, and single points in r²SCAN, PBEsol and RPBE, in our DFT code, 5 runs (112 to 113 atoms): 45 to 146 s each on one H100.", "a search for paths on the learned potential PET-MAD-S 1.6, 6 runs (113 atoms): 828 to 3,878 s each on 4 vCPUs (AMD EPYC, Intel Xeon).", "searches for lower electronic states, and single points in r²SCAN, PBEsol and RPBE, in our DFT code, 4 runs (112 to 113 atoms): 44 to 132 s each on one H200.", "r²SCAN relaxation of an element's crystal in our DFT code (1 atoms): 10 s on 8 vCPUs (AMD EPYC).", "PBEsol relaxation of an element's crystal in our DFT code (1 atoms): 7 s on 8 vCPUs (AMD EPYC).", "RPBE relaxation of an element's crystal in our DFT code (1 atoms): 7 s on 8 vCPUs (AMD EPYC)."]}